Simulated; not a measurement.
{"fragment": "COH", "formula": "CHO", "face": "ScSi(010)", "about": "Part of a network of reactions for the thermal atomic layer deposition of ScSi on itself. The slab was cut from the crystal at rev-vdW-DF2's lattice (a = 3.975, b = 9.870, c = 3.658 Å), and is 7.6 Å thick, with its lowest 50% of atoms held and Sc and Si outermost. In rev-vdW-DF2 it had the lowest surface energy of 26 endings of 9 low-index faces that aren't polar, each in its smallest cell, at chemical potentials midway between those of the film's equilibria with its two neighbouring solids. In rev-vdW-DF2's tests of this slab with Cl, CO and an adatom, a finer k-mesh than the energies' moved an energy of adsorption by up to 0.01 eV (0.6%), a wider cell (where the site was the same) by 0.007 eV (0.3%), and more held layers by 0.02 eV (1.1%), where the percentages are of those energies' mean size. Its low work function can bring the program's warning of density in the vacuum, but 7.5 Å more vacuum moved the energies of HN(CH₃)₂, CH₃ and Br by at most 0.001 eV (0.1% of their binding).", "method": "Plane-wave PAW DFT. rev-vdW-DF2 made the structures and vibrations, from starts that learned potentials proposed, and r²SCAN+rVV10, optB88-vdW and RPBE are single points on those structures. optB88-vdW is close kin to rev-vdW-DF2, so their agreement shows little, and RPBE has no dispersion, so it binds large fragments too weakly. A star marks what is adsorbed. Each fragment is alone in its cell on a clean face, where a film that grows is crowded and rough. Energies are electronic, with no zero-point energy unless they say so. The slab is Sc32Si32, with its lowest 32 atoms held, in a cell of 1.16 nm² by 22.5 Å, with a dipole correction. Its k-mesh is 2×2 shifted for structures and 3×3 for energies, which are extrapolated from a Gaussian smearing of 0.2 eV. Each energy had a search for lower electronic states. rev-vdW-DF2's also tested for a magnet, and the other methods have spin only where it found one. Free molecules and solids were relaxed in rev-vdW-DF2 too, in cells and meshes of their own, and each method has one cutoff for them and the slab. Atoms count as bonded within 1.22 times the sum of their covalent radii plus 0.1 Å, and hollows of different stacking aren't told apart. Wavenumbers are with the slab held still, so by the reduced mass the stretch of a bond to one of its atoms is too low, by up to about half where that atom is much the lighter.", "search": "The learned potential PET-MAD relaxed 40 starts, which were made by docking it at random sites. It then tried 16 changes to the lowest. Another learned potential relaxed 96 more starts. DFT relaxed 5 of the proposed structures.", "known_errors": ["Against 9 binding energies of H, O and small molecules on Ru, Rh and Ir, derived from measurements, the mean absolute error was 0.33 eV (29% of the mean size) in rev-vdW-DF2, 0.49 (43%) in r²SCAN+rVV10, 0.33 (29%) in optB88-vdW and 0.29 (25%) in RPBE. In rev-vdW-DF2, all of them were too strong. RPBE's error is mostly that of NH₃ and two alkanes, which it binds too weakly or not at all. In rev-vdW-DF2, 7 differences between them of over 0.2 eV (0.61 on average) were 25% off, and 100% had the right sign. So rev-vdW-DF2 missed our pass mark (0.2 eV and 25%, with differences under 50% off and 85% right in sign). Trends between faces are barely tested. No measured case had a halogen, a precursor or a large ligand, or was on Mo or a compound.", "A random 75 early fragments were searched again, about three times as hard and from another seed. In rev-vdW-DF2 that found a state over 0.1 eV lower (3% of a mean formation energy) in 6 of them, by at most 0.8 eV. The larger ones among them had had about 50 to 65 starts on PET-MAD, where later ones have 112."], "formation_energy_eV": {"reaction": "CH4(g) + H2O(g) → COH* + 2.5 H2(g)", "rev-vdW-DF2": 2.12, "r²SCAN+rVV10": 2.32, "optB88-vdW": 1.99, "RPBE": 2.8, "range": "0.81 eV, 35% of their mean size (0.33 eV without RPBE)", "signs": "agree"}, "in_rev-vdW-DF2": {"bonded": "C to 2 Sc and 1 Si; O to 2 Sc", "bonds_to_the_slab_Å": {"C1–Si(s)": [1.84], "C1–Sc(s)": [2.39, 2.39], "O2–Sc(s)": [2.38, 2.38]}, "own_bonds_Å": {"C1–O2": 1.66, "O2–H3": 0.97}, "bader_charge_e": -1.94, "bader_charges_e": {"C1": -1.39, "O2": -1.12, "H3": 0.56}, "work_function_eV": {"clean": 2.93, "with_it": 2.84}, "d_band_centre_of_the_bonded_atoms_when_clean_eV": 1.38, "largest_move_of_a_slab_atom_Å": 0.49, "wavenumbers_cm-1": "155 162 264 281 363 537 597 911 3659", "poses_and_their_eV_above_it_on_the_structures_mesh": [["C to 2 Sc and 1 Si; O to 2 Sc", 0.0], ["C to 2 Sc and 2 Si; O to 1 Sc", 0.02]], "structure_Å": "C1 0.00 0.00 0.90; O2 1.10 -1.01 1.61; H3 0.99 -0.91 2.57; Si(s) 0.26 -0.24 -0.90; Sc(s) -2.24 -0.26 0.11; Sc(s) 0.07 2.25 0.11; Sc(s) 2.78 -0.25 0.10; Sc(s) 0.48 -2.75 0.10"}, "doubts": ["Some of these results are doubtful; see the notes after them."], "notes_on_the_results": {"doubts": ["In DFT 2 of its 5 starts didn't stay whole, and the lowest of those became OH* + C*, so this minimum may be a high and short-lived one, whose energy is no guide to how strongly the face binds it."]}, "run_times": ["a search for a fragment's poses with the learned potential PET-MAD (67 atoms): 146 s on 16 vCPUs (Intel Xeon).", "relaxations with a learned potential, and not DFT (67 atoms): 12 s on one shared H100.", "rev-vdW-DF2 relaxation of a slab, 6 runs (64 to 67 atoms): 66 to 285 s each on 16 vCPUs (AMD EPYC, Intel Xeon).", "rev-vdW-DF2 single point on a slab, with a search for lower electronic states, 4 runs (64 to 67 atoms): 38 to 371 s each on 16 vCPUs (AMD EPYC, Intel Xeon).", "r²SCAN+rVV10 single point on a slab, with a search for lower electronic states, 2 runs (64 to 67 atoms): 85 to 267 s each on 16 vCPUs (AMD EPYC, Intel Xeon).", "optB88-vdW single point on a slab, with a search for lower electronic states, 2 runs (64 to 67 atoms): 47 to 110 s each on 16 vCPUs (AMD EPYC, Intel Xeon).", "RPBE single point on a slab, with a search for lower electronic states, 2 runs (64 to 67 atoms): 30 to 60 s each on 16 vCPUs (Intel Xeon).", "rev-vdW-DF2 force constants of an adsorbate by finite differences in the DFT code (67 atoms): 242 s on 16 vCPUs (Intel Xeon)."]}